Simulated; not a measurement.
{"formula": "Sr3Mn2IrO9", "space_group": "P-3m1", "property": "magnetic moments under pressure", "method": {"name": "r²SCAN+U (U = 1.7 eV on Mn), from cells of slightly less and more volume with the shape and atoms relaxed, at 0 K", "program": "dft", "known_error": "In our tests of r²SCAN on three strongly magnetic metals, the net moment's fall with pressure was within 12% of the measured one in two of them, but three times too small in YFe₂, and in 29 crystals whose d ln m/d ln V was 1 or more, another meta-GGA found no magnetic order in half, and typically differed by a factor of two in the rest."}, "notes": ["The values leave out spin–orbit coupling.", "The remaining notes are on the crystal's structure and ground state.", "The magnetic orders were compared without spin–orbit coupling, which is strong on Ir, and can change which is lowest.", "r²SCAN+U can choose the wrong magnetic order, or give one to a crystal that really has none."], "caution": "Some of these results are doubtful; see the notes after them.", "values": {"log_moment_slope_with_log_volume": 1.19, "hydrostatic_bulk_modulus_GPa": 134}, "structure": {"cell": {"a": 5.53, "c": 6.795}, "sites": [["Sr", "1a", 0, 0, 0], ["Sr", "2d", "1/3", "2/3", 0.3253], ["Mn", "2d", "1/3", "2/3", 0.8424], ["Ir", "1b", 0, 0, 0.5], ["O", "3e", 0.5, 0, 0], ["O", "6i", 0.165, 0.835, 0.6631]], "relaxed_in": "r²SCAN+U (U = 1.7 eV on Mn)", "starting_structure": "a calculated one from the Alexandria database"}, "ground_state": {"method": "r²SCAN+U", "program": "dft", "energy_above_hull_meV_per_atom": 27, "magnetic_order": "ferrimagnetic", "kind_of_order_is_decided_in_this_method": false}, "notes_on_the_results": {"notes": ["With 2% less and more volume (steps of 0.02 in ln V), and the shape and atoms relaxed, in the same magnetic order, the pressure changes by +2.83 and −2.52 GPa, which is a bulk modulus of 134 GPa. Each 1% of volume changes a by 0.33% and c by 0.35%.", "The integral of the spin density's size, which is 0.71 μB per atom, changes by −2.40% when squeezed and by +2.37% when stretched, so d ln m/d ln V is 1.19. The net moment doesn't change.", "Its elastic constants didn't settle whether the structure is mechanically stable, and these results are for it with its symmetry kept.", "The remaining notes are on the crystal's structure and ground state.", "The Mn and Ir ions lie on a symmetry axis and, by a rough count from the net moment, may have their d level partly filled, and only parallel spins, which gained nothing by it, were started from a Jahn–Teller distortion that alternates from ion to ion. So r²SCAN+U could have missed a gap that needs such a distortion, or an order of the orbitals or charges.", "The crystal comes out as a metal with its U, which suits insulators: a U favours moments, and an order of charges or orbitals that would open a gap can be missed."]}, "run_times": {"this_property": ["r²SCAN+U relaxation in a fixed cell, 5 runs (15 atoms, 486 k-points, spin-polarised): from 19 s (3 steps) to 61 s (5 steps) on 16 vCPUs, summing to 3.0 min."]}}